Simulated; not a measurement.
{"formula": "PdGa", "space_group": "P2_13", "property": "sound speeds, the Debye temperature, and rough estimates of the thermal conductivity", "method": {"name": "Christoffel's equation for sound, starting from the crystal as relaxed in vdW-DF3-opt2", "program": "VASP 6.6.1", "run_in": "vdW-DF3-opt2", "by_quantity": ["Debye temperature, longitudinal speed of sound, transverse speed of sound: vdW-DF3-opt2, from the elastic constants"], "in_general": "The elastic constants, from strained cells in the ground state's own method, give the speeds and the Debye temperature. Cahill's model gives the conductivity of a glass, and Slack's formula a rough one for the crystal, with no scattering calculated and the anharmonicity guessed from Poisson's ratio. In our test on 51 measured crystals, with r²SCAN's elastic constants, Slack's was typically off by a factor of 2.6, either way. The ground state's own program gives the stresses. Our own scripts fit the elastic constants to them, and apply the published formulas."}, "values": {"longitudinal_sound_speed_of_a_polycrystal_in_km/s": 4.61, "shear_sound_speed_of_a_polycrystal_in_km/s": 2.32, "Debye_mean_of_the_sound_speeds_in_km/s": 2.61, "highest_sound_speed_in_any_direction_in_km/s": 4.66, "lowest_sound_speed_in_any_direction_in_km/s": 2.28, "acoustic_impedance_of_a_polycrystal_in_MRayl": 45.2, "Debye_temperature_from_the_elastic_constants_in_K": 315, "least_lattice_thermal_conductivity_at_300_K_by_Cahill's_model_in_W/(m_K)": 0.78, "lattice_thermal_conductivity_at_300_K_by_Slack's_formula_in_W/(m_K)": null}, "structure": {"cell": {"a": 4.926}, "sites": [["Pd", "4a", 0.3579, 0.3579, 0.3579], ["Ga", "4a", 0.6571, 0.6571, 0.6571]], "relaxed_in": "vdW-DF3-opt2", "starting_structure": "a measured one from the Crystallography Open Database"}, "notes_on_the_results": {"notes": ["Sound, from the elastic constants by VASP's vdW-DF3-opt2: in a polycrystal 4.61 km/s lengthwise and 2.32 in shear, from a bulk modulus of 138 GPa, a shear modulus of 52.8 GPa and a density of 9.79 g/cm³. Its acoustic impedance is 45.2 MRayl.", "The three waves' speeds in km/s are 4.66, 2.28 and 2.28 along a. Over all directions they range from 2.28 to 4.66.", "Debye temperature: 315 K, from a mean speed of 2.61 km/s, which is over the single crystal's directions and weights the slowest waves most.", "Cahill's model gives 0.78 W/(m K) at 300 K for the conductivity that its lattice would have as a glass, which is roughly the least that it could have.", "In vdW-DF3-opt2 it is a metal, whose electrons carry and scatter heat, so Slack's estimate is left out."]}, "run_times": {"this_calculation": ["The learned potential PET-OMat, finite-difference Hessian to precondition DFT's relaxation, 2 runs (8 atoms): 12 s each on 4 vCPUs (AMD EPYC).", "VASP, vdW-DF3-opt2 relaxation in a fixed cell for the elastic constants, 2 runs (8 atoms, 14×14×14 k-mesh): 47 min (3 steps) and 1.8 h (4 steps) on 16 vCPUs (AMD EPYC).", "Together these used 41 vCPU-hours."]}}